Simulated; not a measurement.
{"formula": "ZrS3", "space_group": "Cmcm", "property": "point defect", "of": {"defect": "O on S's site", "site": ["S", "4c", 0, 0.7233, 0.25]}, "method": {"name": "HSE06 supercell at one k-point, with the atoms held where r²SCAN+rVV10 left them after a search in PBEsol, and corrected for its size", "program": "VASP 6.6.1, with our DFT code for the band gap and the permittivities, and pydefect 0.10.1 for the correction"}, "notes": ["Charges from +2 to −2 were calculated, in a supercell of 48 atoms whose images lie 10.1 Å apart. There, at one mean-value k-point, away from Γ, VASP relaxed 20 defect structures with PBEsol, and then, with r²SCAN+rVV10, the best at each charge that the defect held. A relaxation stops, often at its first step in the second functional, once it is predicted to gain under 4 meV more in the first or 8 meV in the second, and that gain is counted. One that runs out of steps may have up to 50 meV left. The size correction (after Kumagai and Oba) uses a static permittivity of 5.6 to 15.1 by axis. Of two sites it is on the one that is lowest at a charge of 0, by 0.25 eV in PBEsol. Its other charges were started only there, and on another site its levels may differ.", "VASP then ran HSE06 on one of the defect's structures and on the perfect cell, with the atoms held. Those are the states that were stable in r²SCAN or might become so, and the hybrid hasn't tested any other charge. The valence-band top is the perfect cell's highest level, moved by r²SCAN's step from its k-point to the true top, and the gap of 1.8 eV is HSE06's by our DFT code.", "An electron that might trap itself beside it wasn't sought. Only the nearest neighbours are listed, so longer bonds may be left out.", "The remaining notes are on the crystal's structure and ground state.", "The gap in r²SCAN+rVV10 is typically 20 to 30% too narrow, by our tests."], "caution": "The crystal's structure or ground state is in some doubt; see the notes after the results.", "values": {"host_band_gap_eV": 1.82, "stable_charges": [0], "transition_levels": []}, "structure": {"cell": {"a": 5.144, "b": 18.237, "c": 3.637}, "sites": [["Zr", "4c", 0, 0.1742, 0.25], ["S", "4c", 0, 0.7233, 0.25], ["S", "8g", 0.2015, 0.9118, 0.25]], "relaxed_in": "r²SCAN+rVV10", "starting_structure": "a calculated one from the Alexandria database"}, "ground_state": {"method": "r²SCAN+rVV10", "program": "our DFT code", "energy_above_hull_meV_per_atom": 7, "magnetic_order": "none"}, "notes_on_the_results": {"notes": ["The defect is neutral at every Fermi level, with no level found in the gap. No positive state was found to be stable in the gap. No negative state was found to be stable in the gap.", "Counting from the valence-band top, the study from r²SCAN+rVV10's energies, in the same gap, has no level in the gap.", "At a charge of 0, it has 3 Zr at 2.14 to 2.39 Å, where S had 4 Zr at 2.61 to 2.72 Å (of which 1 Zr is now 3.35 Å away), and lies 0.6 Å off the site.", "The remaining notes are on the crystal's structure and ground state.", "The crystal lies 7 meV per atom above another structure of this formula, one from the Materials Project in space group P2_1/m."], "on_the_method": {"known_error": "This sort of defect wasn't checked systematically, but donors' levels deeper than 0.1 eV were 0.3 eV from measured ones on average, and anion vacancies' 0.5 eV."}}, "run_times": {"this_property": ["Our DFT code, r²SCAN single point, 2 runs (8 atoms): 4 s (60 k-points) and 17 s (200 k-points) on 4 vCPUs.", "Our DFT code, r²SCAN single point with band energies, 2 runs (8 atoms, 60 k-points): 6 s (bands at 4 k-points) and 22 s (bands at 83 k-points) on 4 vCPUs.", "Our DFT code, HSE06 single point with band energies (8 atoms, 96 k-points, bands at 1 k-point): 38 s on 16 vCPUs (AMD EPYC).", "Our DFT code, r²SCAN single point with band energies (8 atoms, 140 k-points, bands at 4 k-points): 6 s on 4 vCPUs (AMD EPYC).", "Our DFT code, r²SCAN DFPT Γ-point phonons, permittivity and Born charges with their ground state (8 atoms, 120 k-points, further k-points of its own for the field's response): 26 s on 16 vCPUs (AMD EPYC).", "pydefect, finite-size charge corrections, 16 runs: 2 to 3 s each on 4 vCPUs (Intel Xeon), summing to 33 s.", "Its runs, timed or not, include those on the perfect crystal, and the semilocal search for the defect's structures."]}}